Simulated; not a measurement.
{"formula": "Sc5NiPd4", "space_group": "P4/mmm", "property": "surface energy and work function", "of": {"face": "(0 0 1)", "terminations": ["Sc, with Ni at 1.53 Å beneath it as cut", "Pd, with Sc at 1.66 Å, Pd at 3.32 Å, Sc at 5.00 Å, Pd at 6.67 Å, Sc at 8.33 Å and Pd at 9.99 Å beneath it as cut"]}, "method": {"name": "r²SCAN on a slab", "program": "dft", "known_error": "In our r²SCAN tests, work functions were 0.2 eV too low on average and up to 0.7 (37 faces of 16 crystals), and five elements' mean surface energies within 21% of measurement; compounds' are untested."}, "notes": ["The slab has no spin, so any moment that Ni would take up at the face is left out.", "The surface stress is rough: in our test on one face of a metal, it went from 0.8 to 1.9 N/m with the mesh and the thickness.", "The cut breaks 37.7 Sc–Pd (2.85 Å), 9.4 Ni–Pd (3.21 Å) and 9.4 Sc–Sc (3.34 Å) bonds per nm², for the two new faces together.", "The slab's two sides differ, so its energy and stress are their means, and any pair of numbers is in the order of the terminations.", "The slab is bare and stoichiometric. A learned potential (PET-OMat) chose its cut and starting positions, from which r²SCAN relaxed it, with its middle held. A reconstruction may have been missed, and no other thickness was tried."], "values": {"mean_surface_energy_J_per_m2": 1.65, "work_function_eV": [3.48, 4.49], "mean_tensile_surface_stress_averaged_over_directions_N_per_m": 1.3, "outer_atoms_move_out_from_slab_middle_A": [{"Sc": -0.07}, {"Pd": -0.2}]}, "structure": {"cell": {"a": 3.259, "c": 16.408}, "sites": [["Sc", "1a", 0, 0, 0], ["Sc", "2g", 0, 0, 0.2033], ["Sc", "2g", 0, 0, 0.407], ["Ni", "1d", 0.5, 0.5, 0.5], ["Pd", "2h", 0.5, 0.5, 0.102], ["Pd", "2h", 0.5, 0.5, 0.3045]], "relaxed_in": "r²SCAN", "starting_structure": "a calculated one from the Alexandria database", "slab": {"atoms": 10, "thickness_A": 16.4, "surface_cell": {"a": 3.26, "b": 3.26, "gamma": 90.0}}}, "ground_state": {"method": "r²SCAN", "program": "dft", "energy_above_hull_meV_per_atom": 4, "magnetic_order": "none"}, "notes_on_the_results": {"notes": ["Another cut of this face gives 1.73 J/m², as the mean of its two sides."]}, "run_times": {"this_property": ["The learned potential PET-OMat, first guess at the structure, which DFT may not use (10 atoms): 8 s on 4 vCPUs (AMD EPYC).", "The learned potential PET-OMat, screening and relaxations of candidate slabs, 4 runs (at most 112 atoms): from 26 s (1 face) to 2.9 min (15 faces) on 16 vCPUs, summing to 4.3 min.", "r²SCAN relaxation in a fixed cell, 4 runs (cell with vacuum): from 20 s (10 atoms, 144 k-points, 5 steps) to 2.0 min (40 atoms, 36 k-points, 4 steps) on 16 vCPUs (Intel Xeon), summing to 3.8 min.", "r²SCAN single point, 5 runs: from 17 s (10 atoms, 1,156 k-points) to 2.5 min (40 atoms, 68 k-points, cell with vacuum) on 16 vCPUs (Intel Xeon), summing to 5.7 min.", "r²SCAN single point, 2 runs (10 atoms, 289 k-points, cell with vacuum): 51 to 59 s each on 4 vCPUs (Intel Xeon).", "Together these used 3.8 vCPU-hours.", "These runs were for 4 cuts of its faces together."]}}